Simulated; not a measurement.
{"formula": "La(H2PO2)3", "space_group": "P-1", "property": "Bader charges", "method": {"name": "r²SCAN, with Bader's analysis of the density", "program": "our DFT code", "known_error": "In our tests on over 100 crystals, our DFT code's and VASP's mean charges of an element differed by 0.01 e in the median, and by about 0.3 e at most, in perchlorates, where our DFT code's match a calculation with all the electrons."}, "notes": ["A Bader charge is not an oxidation state: in a salt it's usually smaller, and in an alloy it also counts how the atoms share the space.", "Our own script averages the atoms' charges, and gives any maximum of the density on a bond between two like atoms of a non-metal or metalloid to those atoms.", "The remaining notes are on the crystal's structure and ground state.", "The gap in r²SCAN is typically 20 to 30% too narrow, by our tests."], "structure": {"cell": {"a": 6.783, "b": 7.097, "c": 8.862, "alpha": 82.21, "beta": 74.59, "gamma": 71.83}, "sites": [["La", "2i", 0.2288, 0.4203, 0.1441], ["H", "2i", 0.1241, 0.8469, 0.6756], ["H", "2i", 0.1551, 0.9366, 0.8975], ["H", "2i", 0.2927, 0.8232, 0.3349], ["H", "2i", 0.2966, 0.4121, 0.5577], ["H", "2i", 0.3334, 0.0917, 0.5604], ["H", "2i", 0.399, 0.1401, 0.8107], ["P", "2i", 0.1784, 0.2785, 0.5628], ["P", "2i", 0.2204, 0.7756, 0.802], ["P", "2i", 0.3969, 0.8624, 0.1792], ["O", "2i", 0.0166, 0.2873, 0.7191], ["O", "2i", 0.0951, 0.3086, 0.4165], ["O", "2i", 0.1245, 0.612, 0.893], ["O", "2i", 0.2814, 0.0651, 0.1198], ["O", "2i", 0.4271, 0.6875, 0.0834], ["O", "2i", 0.4601, 0.7159, 0.7403]], "relaxed_in": "r²SCAN", "starting_structure": "a measured one from the Crystallography Open Database"}, "values": {"mean_charges_e": {"La": 2.34, "H": -0.57, "P": 3.44, "O": -1.54}, "mean_basin_volumes_Å3": {"La": 18.1, "H": 10.2, "P": 4.6, "O": 16.7}}, "ground_state": {"method": "r²SCAN", "program": "our DFT code", "energy_above_hull_meV_per_atom": 48, "magnetic_order": "none"}, "run_times": {"this_property": ["Our DFT code, r²SCAN single point with Bader charges (32 atoms, 120 k-points): 24 s on 16 vCPUs (AMD EPYC)."]}}